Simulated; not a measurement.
{"formula": "ZrFeCoP2", "space_group": "I-4m2", "property": "optical response and colour of a metal", "method": {"name": "r²SCAN", "program": "dft", "known_error": "In our tests on 21 metals, its reflectance near 633 nm missed the measured one by 4 percentage points in the median, but by 19 to 28 in copper, TiN and AuAl₂, and in an earlier test by 38 in VN."}, "notes": ["The spectrum is that of independent particles, without local fields or spin–orbit coupling. The free electrons' damping isn't calculated, but taken as 0.1 eV. The transitions between bands are smeared by 0.1 eV, and their lifetimes, which would smooth peaks and dips, are left out.", "A reflectance is a flat surface's at normal incidence, and the colour is that of its mirror reflection in daylight. They and ε are means over polarisations. The film is free-standing and has that mean ε, and the sunlight is AM1.5G. The sphere is far smaller than the wavelength, and a value for a range is a mean over photon energy.", "These are the figures of the magnetic order that is given, and can change much with that order. The plasma energy and colour can be far off if the moments are false.", "The lowest plasmon is taken as the first energy at which ε₁ rises through zero with an ε₂ under 2, or under 5 if that zero is sharp. The strongest peak of energy loss can lie far higher. Over 8 eV ε₁ often grazes zero, so the plasmon can be many eV wide, and another zero could have counted. Its energy hasn't been tested against measurement.", "The remaining notes are on the crystal's structure and ground state.", "r²SCAN puts the magnetic metals Cr, Fe and Co too low in energy beside many of their compounds, so one that has been made can seem unstable, most of all where that element is among its competing phases.", "r²SCAN can give a metal moments that are too large, or that the real one lacks, and can choose the wrong order."], "values": {"unscreened_plasma_energy_of_free_electrons_eV": 3.2, "polarisation_of_plasmon_and_onset": "none, as they are those of the mean ε", "lowest_plasmon_eV": 21.5, "interband_onset_eV": null, "reflectance_percent": {"450 nm": 43, "550 nm": 45, "633 nm": 48, "650 nm": 50}, "permittivity_at_633_nm": {"ε1": 1.1, "ε2": 15}, "interband_ε2": {"0.5 eV": 44, "0.75 eV": 51, "1 eV": 34, "1.25 eV": 32, "1.5 eV": 26, "2 eV": 15, "3 eV": 14, "5 eV": 11}, "colour_CIELAB": {"L*": 73, "a*": 0, "b*": 2, "C*": 2}, "sunlight_absorbed_by_an_opaque_piece_percent": 46, "daylight_through_a_10_nm_film_percent": 29, "width_of_hyperbolic_range_eV": 0.0, "absorption_of_a_small_sphere_in_water_um2_per_um3": {"400 to 700 nm": 14, "700 to 1350 nm": 5.1}, "mean_interband_ε2_from_800_to_2500_nm": 38}, "structure": {"cell": {"a": 3.751, "c": 9.097}, "sites": [["Zr", "2a", 0, 0, 0], ["Fe", "2c", 0, 0.5, 0.25], ["Co", "2d", 0, 0.5, 0.75], ["P", "4e", 0, 0, 0.374]], "relaxed_in": "r²SCAN", "starting_structure": "a calculated one from the Alexandria database"}, "ground_state": {"method": "r²SCAN", "program": "dft", "energy_above_hull_meV_per_atom": 63, "magnetic_order": "antiferromagnetic"}, "notes_on_the_results": {"notes": ["The free electrons' plasma energy is 3.20 eV (3.2 across c and 3.3 along c). The mean ε₁ first rises through zero at 0.47 eV, but with an ε₂ of 53 that is too damped to count as a plasmon. The lowest zero that is sharp, or has little loss, is the plasmon at 21.50 eV.", "Up to 8 eV, the mean ε₂ of the transitions between bands has a local peak of 12 at 6.4 eV. It is already over 1 at 0.3 eV, the lowest energy that is looked at, so no onset is given. A clear window, in which it stays under 1 just above the plasmon, is looked for only where the plasmon lies under 5 eV.", "The absorption of a small sphere of it in water has no strong, clear peak between 0.5 and 5 eV, but rises to 40 μm² per μm³ by 5 eV. The sphere's plasmon needs ε₁ near −3.5 and a small ε₂.", "From 0.75 eV to 1.55 eV, ε₁ is negative for one polarisation and positive for another, and that is the widest of several such stretches. But to count as hyperbolic it has to be larger in size than ε₂ in both, and no such range is 0.05 eV wide. Within that stretch it comes nearest at 1.04 eV, where ε is 9.5 + 31i across c and −12 + 40i along c."]}, "run_times": {"this_property": ["r²SCAN single point with independent-particle optics (10 atoms, 726 k-points, 363-point k-mesh for the optics, 127 bands, k·p interpolation between the k-points, spin-polarised): 72 s on 16 vCPUs (AMD EPYC)."]}}